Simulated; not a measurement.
{"formula": "SrHAsO4", "space_group": "P2/c", "property": "Bader charges", "method": {"name": "r²SCAN, with Bader's analysis of the density", "program": "our DFT code", "known_error": "In our tests on over 100 crystals, our DFT code's and VASP's mean charges of an element differed by 0.01 e in the median, and by about 0.3 e at most, in perchlorates, where our DFT code's match a calculation with all the electrons."}, "notes": ["A Bader charge is not an oxidation state: in a salt it's usually smaller, and in an alloy it also counts how the atoms share the space.", "Our own script averages the atoms' charges, and gives any maximum of the density on a bond between two like atoms of a non-metal or metalloid to those atoms.", "The remaining notes are on the crystal's structure and ground state.", "The gap in r²SCAN is typically 20 to 30% too narrow, by our tests."], "structure": {"cell": {"a": 4.842, "b": 6.097, "c": 5.928, "beta": 91.49}, "sites": [["Sr", "2e", 0, 0.2419, 0.25], ["H", "2b", 0.5, 0.5, 0], ["As", "2f", 0.5, 0.7842, 0.25], ["O", "4g", 0.2618, 0.0837, 0.5952], ["O", "4g", 0.3144, 0.3948, 0.9172]], "relaxed_in": "r²SCAN", "starting_structure": "a calculated one, made by putting other elements into a structure from the Materials Project or the Crystallography Open Database and relaxing it with the learned potential PET-OMat"}, "values": {"mean_charges_e": {"Sr": 1.7, "H": 0.63, "As": 2.81, "O": -1.28}, "mean_basin_volumes_Å3": {"Sr": 17.4, "H": 1.1, "As": 7.3, "O": 15.4}}, "ground_state": {"method": "r²SCAN", "program": "our DFT code", "energy_above_hull_meV_per_atom": 19, "magnetic_order": "none"}, "run_times": {"this_property": ["Our DFT code, r²SCAN single point with Bader charges (14 atoms, 210 k-points): 24 s on 4 vCPUs (Intel Xeon)."]}}